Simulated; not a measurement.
{"formula": "Pd5AuP", "space_group": "P4/mmm", "property": "relaxed structure and formation energy", "method": {"name": "r²SCAN", "program": "dft", "known_error": "On alloys and other crystals with few anions or none in our tests, it missed measured formation enthalpies by 0.05 eV per atom and volumes by 1.5% on average. Its competing phases and elements may have used one too. Put on one zero, their energies agreed within 0.13 meV per atom in nine of ten, but about one magnetic run in fifty ended in another state."}, "notes": ["A learned potential took the relaxation's first steps, and DFT finished it. No distortion of lower symmetry was looked for, except any that an order of spins or orbitals brings, so the crystal may be unstable against one.", "The values with spin–orbit coupling rest on a further run, with no atom moved. All the others leave it out.", "The hull is built from a list of measured and predicted phases of these elements, in the same method. Most of those were relaxed by a learned potential and then loosely by DFT, which in a few left the potential's cell as it was.", "In our tests the cohesive energies of 22 transition metals missed by 0.4 eV per atom on average, and a compound carries its elements' errors in proportion.", "The states at the Fermi level are averaged over about 0.1 eV.", "A label such as Pd1 counts that element's sites, in the structure's order.", "Our list of phases has no other structure of this formula, so none was compared."], "values": {"formation_energy_eV_per_atom": -0.343, "energy_above_hull_meV_per_atom": 0, "cohesive_energy_eV_per_atom": 4.24, "band_gap_eV": 0.0, "states_at_fermi_level_per_eV_per_atom": 0.43, "unenhanced_sommerfeld_coefficient_mJ_per_K2_per_mol_of_atoms": 1.0, "density_g_per_cm3": 11.77, "volume_Å3_per_atom": 15.31, "magnetic_order": "none", "formation_energy_with_spin_orbit_eV_per_atom": -0.344, "band_gap_with_spin_orbit_eV": 0.0, "states_at_fermi_level_with_spin_orbit_per_eV_per_atom": 0.42, "dimensions_of_bonding": 3, "is_polar": false, "nearest_neighbours_Å": {"Pd–P": 2.41, "Pd–Au": 2.78}, "neighbours": {"Pd1": "4 Au at 2.78 Å and 8 Pd at 2.86 Å [cuboctahedron]", "Pd2": "2 P at 2.41 Å (110° apart), 7 Pd (1 at 2.77, 4 at 2.78 and 2 at 2.86 Å) and 2 Au at 2.86 Å", "Au": "12 Pd (4 at 2.78 and 8 at 2.86 Å) [cuboctahedron]", "P": "8 Pd at 2.41 Å [PPd₈ cube]"}, "shortest_distances_of_other_pairs_Å": {"Au–Au": 3.93}, "lowest_mixture_of_other_formulas": [{"formula": "Pd3P", "space_group": "Pnma", "share_of_atoms": 0.381, "formation_energy_eV_per_atom": -0.509, "structure_is_from": "the Materials Project"}, {"formula": "Pd6P", "space_group": "P2_1/c", "share_of_atoms": 0.333, "formation_energy_eV_per_atom": -0.331, "structure_is_from": "the Materials Project"}, {"formula": "PdAu", "space_group": "I4_1/amd", "share_of_atoms": 0.286, "formation_energy_eV_per_atom": -0.111, "structure_is_from": "our own calculations"}], "energy_above_that_mixture_meV_per_atom": -7}, "structure": {"cell": {"a": 3.931, "c": 6.936}, "sites": [["Pd", "1a", 0, 0, 0], ["Pd", "4i", 0, 0.5, 0.3], ["Au", "1c", 0.5, 0.5, 0], ["P", "1b", 0, 0, 0.5]], "relaxed_in": "r²SCAN", "before_relaxation": {"source": "a calculated one, made by putting other elements into a structure from the Materials Project or the Crystallography Open Database and relaxing it with the learned potential PET-OMat", "space_group": "P4/mmm", "cell": {"a": 3.957, "c": 6.991}, "sites": [["Pd", "1a", 0, 0, 0], ["Pd", "4i", 0, 0.5, 0.3001], ["Au", "1c", 0.5, 0.5, 0], ["P", "1b", 0, 0, 0.5]]}}, "notes_on_the_results": {"notes": ["The formation energy is relative to fcc Pd (ferromagnetic in r²SCAN, unlike the real metal; the moments lower it by about 10 meV per atom), fcc Au and black P (measured enthalpies usually start from red P or else from white P, which lies higher).", "The relaxed crystal is itself among the listed phases, one built by analogy.", "No lower state came from starting with parallel or opposed spins."]}, "run_times": {"relaxation_and_ground_state": ["The learned potential PET-MAD, first guess at the structure, which DFT may not use (7 atoms): 12 s on 4 vCPUs (AMD EPYC).", "r²SCAN single point, 12 runs: from 7 s (7 atoms, 294 k-points, light settings) to 26 s (14 atoms, 150 k-points, spin-polarised, light settings) on 4 vCPUs (AMD EPYC), summing to 2.6 min.", "r²SCAN single point (14 atoms, 192 k-points, spin-polarised, light settings): 7 s on 16 vCPUs (AMD EPYC).", "r²SCAN relaxation (7 atoms, 384 k-points, 5 steps): 11 s on 4 vCPUs (AMD EPYC).", "r²SCAN relaxation (7 atoms, 810 k-points, 4 steps): 12 s on 16 vCPUs (AMD EPYC).", "r²SCAN single point with band energies (7 atoms, 392 k-points, bands at 205 k-points): 14 s on 4 vCPUs (AMD EPYC).", "r²SCAN single point with density of states (7 atoms, 216 k-points, 1,728-point k-mesh for the density of states): 13 s on 4 vCPUs (AMD EPYC).", "r²SCAN+SOC single point with density of states (7 atoms, 216 k-points, 1,728-point k-mesh for the density of states): 19 s on 16 vCPUs (AMD EPYC).", "Together these used 24 vCPU-minutes."]}}